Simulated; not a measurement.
{"formula": "La2CoIrO6", "space_group": "P2_1/c", "property": "Bader charges", "method": {"name": "r²SCAN+U (U = 2.3 eV on Co), with Bader's analysis of the density", "program": "our DFT code", "known_error": "In our tests on over 100 crystals, our DFT code's and VASP's mean charges of an element differed by 0.01 e in the median, and by about 0.3 e at most, in perchlorates, where our DFT code's match a calculation with all the electrons."}, "notes": ["A Bader charge is not an oxidation state: in a salt it's usually smaller, and in an alloy it also counts how the atoms share the space.", "Our own script averages the atoms' charges, and gives any maximum of the density on a bond between two like atoms of a non-metal or metalloid to those atoms.", "The values leave out spin–orbit coupling.", "The remaining notes are on the crystal's structure and ground state.", "The ground state's two gaps alone don't show whether spin–orbit coupling has inverted the bands.", "The magnetic orders were compared without spin–orbit coupling, which is strong on Ir, and can change which is lowest.", "r²SCAN+U can choose the wrong magnetic order, or give one to a crystal that really has none."], "caution": "The crystal's structure or ground state is in some doubt; see the notes after the results.", "values": {"mean_charges_e": {"La": 2.16, "Co": 1.41, "Ir": 1.67, "O": -1.23}, "mean_basin_volumes_Å3": {"La": 17.4, "Co": 8.6, "Ir": 12.0, "O": 11.7}}, "structure": {"cell": {"a": 5.503, "b": 5.816, "c": 9.534, "beta": 124.43}, "sites": [["La", "4e", 0.231, 0.0554, 0.7475], ["Co", "2a", 0, 0, 0], ["Ir", "2d", 0.5, 0, 0.5], ["O", "4e", 0.1558, 0.2024, 0.4516], ["O", "4e", 0.2677, 0.7074, 0.4576], ["O", "4e", 0.3365, 0.0233, 0.253]], "relaxed_in": "r²SCAN+U (U = 2.3 eV on Co)", "starting_structure": "a calculated one from the Materials Project"}, "ground_state": {"method": "r²SCAN+U", "program": "our DFT code", "energy_above_hull_meV_per_atom": 0, "magnetic_order": "ferromagnetic"}, "notes_on_the_results": {"notes": ["The remaining notes are on the crystal's structure and ground state.", "The crystal has moments on Ir, which has no U, and in our tests on such compounds so narrow a gap in r²SCAN+U was typically a seventh of HSE06's."]}, "run_times": {"this_property": ["Our DFT code, r²SCAN+U single point with Bader charges (20 atoms, 160 k-points, spin-polarised): 50 s on 16 vCPUs (AMD EPYC)."]}}